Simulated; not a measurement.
{"formula": "Sr2Pd6AuSb", "space_group": "C2/m", "property": "relaxed structure and formation energy", "method": {"name": "r²SCAN", "program": "dft", "known_error": "On alloys and other crystals with few anions or none in our tests, it missed measured formation enthalpies by 0.05 eV per atom and volumes by 1.5% on average. Its competing phases and elements may have used any of our builds. Put on one zero, their energies agreed within 0.13 meV per atom in nine of ten, but about one magnetic run in fifty ended in another state."}, "notes": ["A learned potential took the relaxation's first steps, and DFT finished it. No distortion of lower symmetry was looked for, except any that an order of spins or orbitals brings, so the crystal may be unstable against one.", "The values with spin–orbit coupling rest on a further run, with no atom moved. All the others leave it out.", "The hull is built from a list of measured and predicted phases of these elements, in the same method. Most of those were relaxed by a learned potential and then loosely by DFT, which in a few left the potential's cell as it was.", "In our tests the cohesive energies of 22 transition metals missed by 0.4 eV per atom on average, and a compound carries its elements' errors in proportion.", "The states at the Fermi level are averaged over about 0.1 eV.", "A label such as Pd1 counts that element's sites, in the structure's order.", "The formation energy is relative to fcc Sr (ferromagnetic in r²SCAN, unlike the real metal; the moments lower that metal by about 8 meV per Sr atom), fcc Pd (ferromagnetic in r²SCAN, unlike the real metal; the moments lower that metal by about 10 meV per Pd atom), fcc Au and rhombohedral Sb.", "Our list of phases has no other structure of this formula, so none was compared."], "structure": {"cell": {"a": 12.414, "b": 5.47, "c": 8.866, "beta": 133.33}, "sites": [["Sr", "4i", 0.4702, 0, 0.2027], ["Pd", "4i", 0.1656, 0, 0.4138], ["Pd", "8j", 0.2394, 0.2563, 0.7423], ["Au", "2a", 0, 0, 0], ["Sb", "2c", 0, 0, 0.5]], "relaxed_in": "r²SCAN", "before_relaxation": {"source": "a calculated one from the Alexandria database", "space_group": "C2/m", "cell": {"a": 12.446, "b": 5.556, "c": 8.908, "beta": 133.13}, "sites": [["Sr", "4i", 0.4739, 0, 0.2058], ["Pd", "4i", 0.1674, 0, 0.4158], ["Pd", "8j", 0.2384, 0.2564, 0.7439], ["Au", "2a", 0, 0, 0], ["Sb", "2c", 0, 0, 0.5]]}}, "values": {"formation_energy_eV_per_atom": -0.549, "energy_above_hull_meV_per_atom": 87, "cohesive_energy_eV_per_atom": 3.96, "band_gap_eV": 0.0, "states_at_fermi_level_per_eV_per_atom": 0.36, "unenhanced_sommerfeld_coefficient_mJ_per_K2_per_mol_of_atoms": 0.85, "density_g_per_cm3": 8.59, "volume_Å3_per_atom": 21.9, "magnetic_order": "none", "formation_energy_with_spin_orbit_eV_per_atom": -0.547, "band_gap_with_spin_orbit_eV": 0.0, "states_at_fermi_level_with_spin_orbit_per_eV_per_atom": 0.37, "dimensions_of_bonding": 3, "is_polar": false, "nearest_neighbours_Å": {"Pd–Sb": 2.58, "Pd–Au": 2.71, "Sr–Pd": 3.24}, "neighbours": {"Sr": "11 Pd at 3.24 to 3.73 Å, 2 Au at 3.43 Å and 2 Sb at 3.64 Å", "Pd1": "1 Sb at 2.64 Å, 6 Pd (2 at 2.71, 2 at 2.76 and 2 at 3.13 Å), 1 Au at 2.71 Å and 3 Sr (2 at 3.26 and 1 at 3.30 Å)", "Pd2": "1 Sb at 2.58 Å, 4 Pd at 2.67 to 2.80 Å, 1 Au at 2.71 Å and 4 Sr at 3.24 to 3.73 Å", "Au": "6 Pd at 2.71 Å and 4 Sr at 3.43 Å", "Sb": "6 Pd (4 at 2.58 and 2 at 2.64 Å) and 4 Sr at 3.64 Å"}, "lowest_mixture_of_other_formulas": [{"formula": "Sr2Pd9Sb3", "space_group": "Cmcm", "share_of_atoms": 0.467, "formation_energy_eV_per_atom": -0.657, "structure_is_by_analogy": true}, {"formula": "Sr3Pd7Au2", "space_group": "R-3m", "share_of_atoms": 0.4, "formation_energy_eV_per_atom": -0.61, "structure_is_from": "Alexandria"}, {"formula": "SrPd2Au", "space_group": "R-3m", "share_of_atoms": 0.133, "formation_energy_eV_per_atom": -0.642, "structure_is_from": "Alexandria"}], "energy_above_that_mixture_meV_per_atom": 87}, "notes_on_the_results": {"notes": ["No lower state came from starting with parallel spins."]}, "run_times": {"relaxation_and_ground_state": ["The learned potential PET-MAD, first guess at the structure, which DFT may not use (10 atoms): 12 s on 4 vCPUs (AMD EPYC).", "r²SCAN single point, 2 runs (10 atoms): 9 s (160 k-points, light settings) and 16 s (45 k-points, spin-polarised) on 4 vCPUs (AMD EPYC).", "r²SCAN single point, 3 runs (10 atoms): from 10 s (160 k-points, spin-polarised, light settings) to 21 s (384 k-points) on 16 vCPUs (AMD EPYC), summing to 41 s.", "r²SCAN relaxation (10 atoms, 180 k-points, 4 steps): 13 s on 16 vCPUs (AMD EPYC).", "r²SCAN single point with band energies (10 atoms, 245 k-points, bands at 300 k-points): 16 s on 16 vCPUs (AMD EPYC).", "r²SCAN single point with density of states (10 atoms, 108 k-points, 864-point k-mesh for the density of states): 19 s on 16 vCPUs (AMD EPYC).", "r²SCAN+SOC single point with density of states (10 atoms, 108 k-points, 864-point k-mesh for the density of states): 72 s on 16 vCPUs (AMD EPYC).", "Together these used 45 vCPU-minutes."]}}